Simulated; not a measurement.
{"formula": "KPrF4", "space_group": "Pnma", "property": "refractive index and optical absorption", "method": {"name": "r²SCAN by independent particles, moved to HSE06's gap, without excitons, local fields, phonons or spin–orbit coupling", "program": "our DFT code"}, "notes": ["The 4f electrons of Pr are held in the core, so every transition from or to them is missing, and the real crystal can absorb light below these onsets.", "The onsets rest on HSE06's gap, which is too narrow in such halides, and leave out excitons, which lower a real edge and so take back part of that error. In our tests on five, that gap lay from 1.5 eV under the measured edge of absorption to 0.3 above it.", "The remaining notes are on the crystal's structure and ground state.", "Pr is calculated as trivalent, with its 4f electrons held in the core, so their moment and levels are left out. Its PAW file is pslibrary's, regenerated with an added f projector that was set by agreement with VASP.", "Pr's filled 4f level can really lie above the anions' bands, and narrow the gap greatly.", "The gap in r²SCAN is usually too narrow, unless a real 4f level lies inside it."], "caution": "The crystal's structure or ground state is in some doubt; see the notes after the results.", "values": {"refractive_index_at_long_wavelengths": 1.52, "electronic_permittivity": 2.3, "refractive_index_at_589_nm": 1.53, "refractive_index_at_589_nm_by_polarisation": {"along a": 1.52, "along b": 1.53, "along c": 1.53}, "birefringence_at_long_wavelengths": 0.009, "birefringence_at_589_nm": 0.01, "abbe_number": 93, "onset_of_direct_absorption_at_1_per_μm_eV": 9.49, "onset_above_band_gap_eV": 0.07, "onset_of_direct_absorption_at_10_per_μm_eV": 9.96, "direct_absorption_at_589_nm_per_μm": 0, "efficiency_of_an_ideal_solar_cell_0.5_μm_thick_by_direct_absorption_percent": 0.0}, "structure": {"cell": {"a": 6.257, "b": 3.78, "c": 15.594}, "sites": [["K", "4c", 0.2213, 0.25, 0.203], ["Pr", "4c", 0.2517, 0.25, 0.9386], ["F", "4c", 0.0053, 0.25, 0.0593], ["F", "4c", 0.0886, 0.25, 0.8045], ["F", "4c", 0.1014, 0.25, 0.3646], ["F", "4c", 0.1373, 0.25, 0.5365]], "relaxed_in": "r²SCAN", "starting_structure": "a measured one from the Crystallography Open Database"}, "ground_state": {"method": "r²SCAN", "program": "our DFT code", "energy_above_hull_meV_per_atom": 0, "magnetic_order_without_4f_moments": "none"}, "notes_on_the_results": {"notes": ["Every transition is moved up by 1.32 eV, which makes the least direct gap 9.47 eV, as in HSE06. The band gap in HSE06 is 9.42 eV, and without phonons nothing is absorbed between the two.", "The transition across r²SCAN's least direct gap, at Γ, is allowed: its Kane energy 2|p|²/m is 2.25 eV, as a mean over polarisations (3.0 along a, 3.7 along b and 0.00 along c). That is summed over the 3 transitions within about 0.03 eV of the lowest. Another strong transition lies only 0.09 eV higher, and isn't counted.", "Some polarisation reaches 1 per μm at 9.48 eV, and at 9.57 eV all of them do, a spread of 0.09 eV. By axis, it is first reached at 9.48 eV along a, 9.48 eV along b and 9.57 eV along c.", "Up to 16 eV, the mean ε₂, smoothed, has a peak of 4.9 at 12.1 eV.", "The remaining notes are on the crystal's structure and ground state.", "Learned potentials relaxed some other structures of this formula and put them higher, and DFT didn't calculate them, so one may still be lower."], "on_the_method": {"known_error": "We have no test with 4f electrons held in the core, and in our tests on 54 other crystals with direct gaps over 1.2 eV, it missed the refractive index measured below the gap by 3% on average."}}, "run_times": {"this_property": ["Our DFT code, HSE06 single point with band energies (24 atoms, 18 k-points, bands at 8 k-points): 3.2 min on 16 vCPUs (AMD EPYC).", "Our DFT code, r²SCAN single point with independent-particle optics, 2 runs (24 atoms, 48 k-points): 42 s (1 k-point for the optics, 82 empty bands) and 8.3 min (114 empty bands) on 4 vCPUs (AMD EPYC).", "Together these used 88 vCPU-minutes."]}}